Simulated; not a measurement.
{"what": "the Si 2p, Zr 3d and O 1s XPS lines at a defect", "defect": "a vacancy of O", "place": "0.3 Å into the amorphous ZrO₂ from interface 1, amorphous ZrO₂ under amorphous SiO₂", "stack": "amorphous ZrO₂ on amorphous SiO₂", "series": ["XPS lines: the vacancy at site 71 in a stack of amorphous HfO₂ on amorphous SiO₂, and in stacks of the same bonding, by the share of Zr among Hf and Zr"], "model": "The clean cell has 225 atoms and is 11.0 × 11.0 Å in the plane. It repeats 12 Å of amorphous ZrO₂ and 12 Å of amorphous SiO₂, with no vacuum. The periodic stack has 12 Å of amorphous ZrO₂ and 12 Å of amorphous SiO₂, with two abrupt interfaces and no hydrogen. Both glasses were melted and quenched together, with walls to keep their cations from mixing, on the learned potential NEP89, and then annealed on the learned potential PET-MAD, while a restraint kept the layers from polarising along the normal. This one was chosen from 12 that r²SCAN relaxed, by their energies, gaps, built-in fields and odd coordinations. It was made with Hf, of which Zr then replaced all. r²SCAN aged it by keeping whichever of 483 local disturbances lowered it, and relaxed its atoms and its period at a fixed area. It is one model of many possible local structures.", "method": "XPS binding energies by ΔSCF in VASP 6.6.1, with plane waves to 420 eV and PAW potentials, in the screened hybrid HSE06, the meta-GGA r²SCAN and the GGA PBEsol, each self-consistent. A binding energy is the total energy with one core electron taken from one atom, less the ground state's, with the atoms held. The valence electrons relax about the hole. The hole is spherical and has no spin, and the other core electrons are frozen, so there are no multiplets, spin–orbit splittings, satellites or widths. The structures were relaxed beforehand in our DFT code's HSE06. The runs have the one k-point (¼, ¼, ¼). The electron leaves the cell, and the hole's periodic images are removed by this study's own solution of Komsa and Pasquarello's model, with the layers' calculated optical permittivities. That leaves a lone hole at its nearest interface, with the thick layer on each side going on for ever, and with any layer of under 8.5 Å between them as it is. No layer has free carriers. The defect has the lowest form that a search found near its site, from starts that were built by rule or proposed by learned potentials. It's named as it was built, and its bonds show what it became. Only a few of the added and near atoms have a hole. Most near ones were picked for a bond to an added atom or for the largest change of their potential in our DFT code, so they aren't typical. Each charge has the spin that a search for lower electronic states found in our DFT code, and keeps it with the hole. Of the charges that stayed at the defect, those given are up to three that HSE06 has lowest as the Fermi level crosses the gap of amorphous ZrO₂, with the one at its top, and the neutral one of a bare O vacancy. None under −4 was tried, and those over +4 only for some impurities and added protons. The defect's own images are removed by that model too, with static permittivities, and its cell is lined up with the clean stack at the far atoms. The PAW files are O, Si_GW and Zr_sv. VASP's warning from BRMIX comes once, as a charged cell's run starts from neutral atoms' densities, and is harmless there. Where mixing didn't settle, a run went on by direct minimisation, and any error from FEXCP is that first try's.", "known_errors": "Against measurements, this study's HSE06 values (r²SCAN's at metals) were off on average by 0.32 eV (28.4%) in 55 shifts of atoms at interfaces or defects (with the right sign in 50 of the 51 of 0.3 eV or more), 0.33 eV (12.1%) in 16 shifts between layers (with the right sign in 16 of the 16 of 0.3 eV or more) and 0.42 eV (42% of a typical shift of 1 eV) in 38 lines counted from another element's or from a metal's Fermi level. Our marks are 25% with nine right signs in ten for each of the first two groups, and 0.5 eV for the third. By those, the first misses. Without GeO₂'s values, whose miss led us to change Ge's PAW file, the first group was 0.29 eV (26.6%) off, and the first misses. 49 more measured values have no calculated one. A measured peak's assignment to a bonding is itself often inferred, and some were measured on another shell, as Ga's and Ge's 3d. Of the shifts in the first two groups, Si's 36 were 0.20 eV (10.8%) off; O's 12 were 0.50 eV (32.1%) off. As a test of the frozen core, HSE06's shifts between gas molecules were set against all-electron ΔSCF in PySCF: Si 2p was, on average over 5 shifts, 0.26 eV (12%) too large; Zr 3d was, in one shift, 0.09 eV (4%) too large; O 1s was, on average over 15 shifts, 0.02 eV (1%) off. In r²SCAN, a cell of twice the area moved six shifts in three clean stacks by up to 0.04 eV (4% of a shift of 1 eV), and a 4 × 4 mesh of k-points by up to 0.01. A shift between two layers includes this model's interface dipole. Its error can only be judged from the band offsets, which have the functional's own error too. Over this study's defects the size checks average 0.02, 0.03 and 0.07 eV at charges 0, ±1 and ±2 (about 9, 3 and 6% of the initial-state changes), though far-reaching forms have none. At ±3 and ±4, where few have one, the correction for the defect's images averages 0.4 eV (25%). No higher charge has one, so those are the least sure. ", "notes": ["With the defect in charge +2, O209 lies 1.7 Å from its own site in the clean stack; 4 bonds beyond the defect's own atoms have formed or broken, so the changes include a rearrangement of the stack."], "conventions": "A shift is positive where the binding energy is higher, and counts from a layer's mean line in the clean stack: Si 2p from that of the amorphous SiO₂ and Zr 3d and O 1s from that of the amorphous ZrO₂. A mean line is that of the layer's regular inner atoms, with their mean initial state and the mean screening of up to three of them. A shift's initial-state part is that of the core's Kohn–Sham level in the ground state, and its final-state part is the rest, which comes from how the hole is screened. Each binding energy is calculated as a difference from the same line in a gas, and put on an absolute scale by the measured Si 2p at 107.3 eV in SiH₄ (as given in Ozaki, arXiv:1607.05544, 2016) and O 1s at 539.9 eV in H₂O (as given in Huang, J. Chem. Theory Comput., 20, 7990, 2024). A shift uses no measured value. The valence edge of amorphous ZrO₂ is its bulk's, at the layer's middle in the clean stack, in each functional's own bands, and a crystal's includes spin–orbit coupling. Its distance from this cell's last filled level is our DFT code's, with r²SCAN's for PBEsol. A measurement from the Fermi level is higher by that level's height over the edge. An IAO charge is an atom's charge in our DFT code's intrinsic atomic orbitals, in HSE06, without the hole. Atoms keep their numbers in the clean stack. A depth counts from the plane that divides two layers, which an interface's own atoms can lie on either side of. Interface 1 is amorphous ZrO₂ under amorphous SiO₂. Interface 2 is amorphous ZrO₂ over amorphous SiO₂. Added atoms follow the last. A change is an atom's binding energy with the defect, less its own in the clean stack. Places in Å count from the defect's centre, with z across the layers. A size check is what a cell of twice the area, relaxed again, would add to a line's initial-state part, going by the potential at that atom in our DFT code's HSE06. The values don't include it.", "mean_lines_of_the_clean_stack": [{"line": "Zr 3d", "layer": "amorphous ZrO₂", "inner_atoms": 24, "of_which_a_hole_counts_in_the_mean": 3, "shift_eV": "the zero", "Zr 3d binding energy from the valence edge of amorphous ZrO₂, less that of gaseous ZrF₄ from the vacuum, eV": {"HSE06": -11.93, "r²SCAN": -11.14, "PBEsol": -10.85}, "standard_deviation_of_their_initial_state_shifts_in_PBEsol_eV": 0.24, "slope_of_the_layer's_initial_state_shifts_along_z_in_PBEsol_eV_per_nm": -0.21, "part of the line that is screening by the other layers, in the continuum model, eV": 0.05}, {"line": "O 1s", "layer": "amorphous ZrO₂", "inner_atoms": 40, "of_which_a_hole_counts_in_the_mean": 3, "shift_eV": "the zero", "O 1s binding energy from the valence edge of amorphous ZrO₂, eV": {"HSE06": 527.33, "r²SCAN": 528.03, "PBEsol": 528.45}, "standard_deviation_of_their_initial_state_shifts_in_PBEsol_eV": 0.23, "slope_of_the_layer's_initial_state_shifts_along_z_in_PBEsol_eV_per_nm": -0.21, "part of the line that is screening by the other layers, in the continuum model, eV": 0.06}, {"line": "Si 2p", "layer": "amorphous SiO₂", "inner_atoms": 16, "of_which_a_hole_counts_in_the_mean": 3, "shift_eV": "the zero", "Si 2p binding energy from the valence edge of amorphous ZrO₂, eV": {"HSE06": 100.13, "r²SCAN": 100.83, "PBEsol": 100.92}, "standard_deviation_of_their_initial_state_shifts_in_PBEsol_eV": 0.19, "slope_of_the_layer's_initial_state_shifts_along_z_in_PBEsol_eV_per_nm": -0.13, "part of the line that is screening by the other layers, in the continuum model, eV": -0.12}, {"line": "O 1s", "layer": "amorphous SiO₂", "inner_atoms": 34, "of_which_a_hole_counts_in_the_mean": 3, "shift_eV": {"HSE06": 1.91, "r²SCAN": 1.99, "PBEsol": 1.88}, "O 1s binding energy from the valence edge of amorphous ZrO₂, eV": {"HSE06": 529.24, "r²SCAN": 530.02, "PBEsol": 530.33}, "standard_deviation_of_their_initial_state_shifts_in_PBEsol_eV": 0.18, "slope_of_the_layer's_initial_state_shifts_along_z_in_PBEsol_eV_per_nm": -0.13, "part of the line that is screening by the other layers, in the continuum model, eV": -0.1}], "the_same_atoms_in_the_clean_stack": [{"atom": "Si131", "place": "1.1 Å into the amorphous SiO₂ from interface 1", "bonds_angstrom": {"O71": 1.591, "O61": 1.612, "O76": 1.625, "O83": 1.649}, "iao_charge": 1.77, "Si 2p shift, eV": {"HSE06": -0.4, "r²SCAN": -0.42, "PBEsol": -0.43}, "parts_of_PBEsol's_shift_eV": {"initial_state": -0.15, "final_state": -0.28}}, {"atom": "Zr19", "place": "1.3 Å into the amorphous ZrO₂ from interface 1", "bonds_angstrom": {"O209": 1.949, "O71": 2.043, "O43": 2.083, "O100": 2.117, "O47": 2.121, "O198": 2.217}, "iao_charge": 1.6, "Zr 3d shift, eV": {"HSE06": -0.19, "r²SCAN": -0.19, "PBEsol": -0.2}, "parts_of_PBEsol's_shift_eV": {"initial_state": -0.42, "final_state": 0.22}}, {"atom": "O209", "place": "0.3 Å into the amorphous SiO₂ from interface 1", "bonds_angstrom": {"Si148": 1.603, "Zr19": 1.949}, "bond_angles_degrees": [137], "iao_charge": -0.86, "O 1s shift, eV": {"HSE06": 0.29, "r²SCAN": 0.34, "PBEsol": 0.26}, "parts_of_PBEsol's_shift_eV": {"initial_state": -0.6, "final_state": 0.86}}], "with_the_defect": [{"charge": "+2", "net_spin_moment_mu_B": 0, "place": "0.3 Å into the amorphous ZrO₂ from interface 1", "new_bonds_angstrom": {"Zr14–O50": 2.29, "Si131–O209": 1.71}, "broken_bonds_angstrom": {"Zr10–O220": 2.98, "Zr11–O69": 3.17, "Zr20–O50": 2.99}, "atoms_with_a_hole": [{"atom": "Si131", "which": "2.1 Å from the defect's centre", "place": "1.6 Å into the amorphous SiO₂ from interface 1", "bonds_angstrom": {"O61": 1.588, "O83": 1.612, "O76": 1.638, "O209": 1.706}, "iao_charge": 1.8, "Si 2p shift, eV": {"HSE06": 1.44, "r²SCAN": 1.36, "PBEsol": 1.25}, "parts_of_PBEsol's_shift_eV": {"initial_state": 1.44, "final_state": -0.19}, "change_eV": {"HSE06": 1.84, "r²SCAN": 1.79, "PBEsol": 1.69}, "parts_of_PBEsol's_change_eV": {"initial_state": 1.59, "final_state": 0.1}}, {"atom": "Zr19", "which": "2.0 Å from the defect's centre", "place": "1.4 Å into the amorphous ZrO₂ from interface 1", "bonds_angstrom": {"O100": 1.932, "O43": 1.948, "O47": 2.065, "O198": 2.078, "O209": 2.166}, "iao_charge": 1.61, "Zr 3d shift, eV": {"HSE06": 0.85, "r²SCAN": 0.79, "PBEsol": 0.73}, "parts_of_PBEsol's_shift_eV": {"initial_state": 0.62, "final_state": 0.11}, "change_eV": {"HSE06": 1.04, "r²SCAN": 0.97, "PBEsol": 0.93}, "parts_of_PBEsol's_change_eV": {"initial_state": 1.04, "final_state": -0.11}}, {"atom": "O209", "which": "1.5 Å from the defect's centre", "place": "0.7 Å into the amorphous SiO₂ from interface 1", "bonds_angstrom": {"Si131": 1.706, "Si148": 1.765, "Zr19": 2.166}, "bond_angles_degrees": [87, 131, 134], "iao_charge": -0.89, "O 1s shift, eV": {"HSE06": 3.73, "r²SCAN": 3.68, "PBEsol": 3.44}, "parts_of_PBEsol's_shift_eV": {"initial_state": 2.26, "final_state": 1.18}, "change_eV": {"HSE06": 3.43, "r²SCAN": 3.34, "PBEsol": 3.17}, "parts_of_PBEsol's_change_eV": {"initial_state": 2.86, "final_state": 0.31}}], "near_atoms_angstrom": {"O209": [0.92, 0.57, 1.05], "Zr19": [1.39, 1.05, -1.01], "Si131": [-0.5, 0.63, 1.99], "O100": [0.66, -0.11, -2.37], "O83": [-1.58, 1.58, 1.25], "O61": [-1.13, -0.78, 2.36], "O47": [0.15, 2.68, -1.21], "O193": [-1.97, 0.96, -2.07], "O177": [0.85, -2.88, -0.99], "O198": [2.98, -0.28, -1.18], "Si148": [1.81, 0.87, 2.54], "Zr8": [-1.26, -0.62, -3.09], "O91": [-1.95, -2.11, -1.81], "O76": [0.38, 1.24, 3.22], "Zr23": [-1.88, 2.83, -1.03], "O88": [0.72, -2.53, 2.48], "Zr25": [1.87, -2.01, -2.65]}, "PBEsol's initial-state changes of the near atoms' lines, with no hole, eV": {"O209 1s": 2.86, "Zr19 3d": 1.04, "Si131 2p": 1.59, "O100 1s": 0.85, "O83 1s": 0.92, "O61 1s": 0.99, "O47 1s": 0.56, "O193 1s": 0.34, "O177 1s": 0.35, "O198 1s": 0.47, "Si148 2p": 1.8, "Zr8 3d": 0.26, "O91 1s": 0.16, "O76 1s": 1.21, "Zr23 3d": 0.24, "O88 1s": 0.55, "Zr25 3d": 0.32}}, {"charge": "0", "net_spin_moment_mu_B": 0, "place": "0.3 Å into the amorphous ZrO₂ from interface 1", "atoms_with_a_hole": [{"atom": "Si131", "which": "1.4 Å from the defect's centre", "place": "0.9 Å into the amorphous SiO₂ from interface 1", "bonds_angstrom": {"O61": 1.661, "O76": 1.676, "O83": 1.7, "Zr19": 2.883}, "iao_charge": 1.02, "Si 2p shift, eV": {"HSE06": -1.79, "r²SCAN": -1.87, "PBEsol": -1.71}, "parts_of_PBEsol's_shift_eV": {"initial_state": -0.91, "final_state": -0.8}, "change_eV": {"HSE06": -1.4, "r²SCAN": -1.45, "PBEsol": -1.28}, "parts_of_PBEsol's_change_eV": {"initial_state": -0.76, "final_state": -0.52}, "size_check_eV": 0.0}, {"atom": "Zr19", "which": "2.0 Å from the defect's centre", "place": "1.3 Å into the amorphous ZrO₂ from interface 1", "bonds_angstrom": {"O209": 1.944, "O100": 2.045, "O43": 2.061, "O47": 2.129, "O198": 2.237, "Si131": 2.883}, "iao_charge": 1.47, "Zr 3d shift, eV": {"HSE06": -0.51, "r²SCAN": -0.48, "PBEsol": -0.45}, "parts_of_PBEsol's_shift_eV": {"initial_state": -0.41, "final_state": -0.04}, "change_eV": {"HSE06": -0.32, "r²SCAN": -0.3, "PBEsol": -0.25}, "parts_of_PBEsol's_change_eV": {"initial_state": 0.01, "final_state": -0.26}, "size_check_eV": 0.02}, {"atom": "O209", "which": "2.8 Å from the defect's centre", "place": "0.4 Å into the amorphous SiO₂ from interface 1", "bonds_angstrom": {"Si148": 1.613, "Zr19": 1.944}, "bond_angles_degrees": [136], "iao_charge": -0.84, "O 1s shift, eV": {"HSE06": 0.15, "r²SCAN": 0.19, "PBEsol": 0.15}, "parts_of_PBEsol's_shift_eV": {"initial_state": -0.56, "final_state": 0.71}, "change_eV": {"HSE06": -0.14, "r²SCAN": -0.15, "PBEsol": -0.12}, "parts_of_PBEsol's_change_eV": {"initial_state": 0.05, "final_state": -0.17}, "size_check_eV": 0.0}], "near_atoms_angstrom": {"Si131": [-0.39, 0.45, 1.22], "Zr19": [1.45, 1.02, -0.92], "O61": [-1.15, -0.76, 2.06], "O83": [-1.64, 1.59, 1.01], "O100": [0.73, -0.2, -2.39], "O76": [0.52, 1.18, 2.42], "O209": [2.47, 1.0, 0.74], "O47": [0.11, 2.64, -1.25], "O193": [-2.03, 0.95, -2.12], "O177": [0.86, -2.92, -1.0], "Si148": [2.11, 0.92, 2.31], "Zr8": [-1.2, -0.62, -3.01], "O91": [-2.06, -2.04, -1.76], "Zr23": [-1.9, 2.73, -0.93], "O198": [3.12, -0.38, -1.44], "O88": [0.71, -2.47, 2.49], "Si122": [-0.58, -1.76, 3.2]}, "PBEsol's initial-state changes of the near atoms' lines, with no hole, eV": {"Si131 2p": -0.76, "Zr19 3d": 0.01, "O61 1s": -0.44, "O83 1s": -0.28, "O100 1s": 0.09, "O76 1s": -0.47, "O209 1s": 0.05, "O47 1s": 0.0, "O193 1s": -0.03, "O177 1s": -0.01, "Si148 2p": -0.19, "Zr8 3d": -0.09, "O91 1s": 0.02, "Zr23 3d": -0.08, "O198 1s": -0.02, "O88 1s": -0.18, "Si122 2p": -0.23}}], "agreement_of_the_functionals_on_the_changes": {"margin": 0.1, "all methods": {"on_each_atom's_sign": {"agree": 6, "disagree": 0}, "on_each_pair's_order": {"agree": 15, "disagree": 0}}, "r²SCAN against HSE06": {"on_each_atom's_sign": {"agree": 6, "disagree": 0}, "on_each_pair's_order": {"agree": 15, "disagree": 0}, "mean_difference": -0.0417, "mean_absolute_difference_as_percent_of_the_mean_size": 3.5, "mean_absolute_difference_in_changes_between_atoms_as_percent_of_their_mean_size": 2.3}, "PBEsol against HSE06": {"on_each_atom's_sign": {"agree": 6, "disagree": 0}, "on_each_pair's_order": {"agree": 15, "disagree": 0}, "mean_difference": -0.0517, "mean_absolute_difference_as_percent_of_the_mean_size": 8.9, "mean_absolute_difference_in_changes_between_atoms_as_percent_of_their_mean_size": 8.5}}, "median minutes for one hole on 32 CPUs, with each functional starting from the last one's orbitals": {"PBEsol": 3.4, "r²SCAN": 4.5, "HSE06": 22.2}, "run_times": ["single points of the ground state in VASP, in PBEsol, then r²SCAN, then HSE06, 3 runs (224 to 225 atoms): 1,690 to 3,216 s each on 32 vCPUs (AMD EPYC, Intel Xeon).", "single points with a core hole in VASP, in PBEsol, then r²SCAN, then HSE06, 21 runs (224 to 225 atoms): 1,191 to 2,347 s each on 32 vCPUs (AMD EPYC, Intel Xeon)."]}